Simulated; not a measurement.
{"formula": "Sr2Rh2Al", "space_group": "C2/c", "property": "orbital make-up of the electronic states", "method": {"name": "r²SCAN, with Löwdin's projections of the states", "program": "our DFT code", "known_error": "In our tests on 61 crystals, our DFT code and VASP agreed within 0.05 eV on a centre and 1 point on a share nine times in ten, but another choice of orbitals often changes a share by 10 to 60% of itself, and typically moves a centre by 0.1 eV, or by 0.3 for an early metal's d and 0.7 for a metal's p."}, "notes": ["Our DFT code projects the states on free atoms' orbitals, made orthogonal by Löwdin's method, and our own script averages over energy, so counts and shares are approximate.", "A shell's centre is the mean energy of the middle 80% of its filled states, over all its element's atoms, and its marks are the means around their 10% and 90% points. Its count includes its share of the bonds, so a formally empty shell has one too.", "Energies are from the Fermi level, and states are counted down to −12 eV, or −17 for Al 3p. A shell may have gaps between its marks, so its centre is a mean and needn't be a level. Weight in a distant band can pull a mark far out, and the centre too.", "Densities of states are of both spins, and are converged to about 5%, except beside narrow peaks and in dips. Those at the Fermi level are averaged over about 0.1 eV, so beside a steep edge they take in its tail.", "The rest of the states lies in shells that aren't named, such as most elements' outer s, or in no orbital, as between the atoms. Most metals' empty p shells aren't projected on, so their neighbours' counts and shares take in part of that weight.", "The empty d shell of Sr is projected on for the shares, and not for the counts.", "The d shell of Sr is wide enough to take in part of the neighbours' states, so its weight at the Fermi level can be too high."], "values": {"filled_shells": {"Rh 4d": {"electrons_per_atom": 8.8, "centre_eV": -1.9, "lower_mark_eV": -3.0, "upper_mark_eV": -1.0}, "Al 3p": {"electrons_per_atom": 2.1, "centre_eV": -2.61, "lower_mark_eV": -3.6, "upper_mark_eV": -0.8}}, "states_at_the_fermi_level_per_eV_per_atom": 0.39, "mean_states_per_eV_per_atom_in_ranges_from_the_fermi_level": {"−1.5 to 0 eV": 0.91, "−0.3 to 0 eV": 0.43, "0 to 0.3 eV": 0.37, "0 to 1.5 eV": 0.46}, "shares_at_the_fermi_level_percent": {"Rh 4d": 32, "Sr 4d": 26, "Al 3p": 19, "the rest": 24}, "states_at_the_fermi_level_per_eV_per_atom_of_its_element": {"Sr 4d": 0.25, "Rh 4d": 0.31, "Al 3p": 0.37}}, "structure": {"cell": {"a": 10.358, "b": 6.036, "c": 7.563, "beta": 101.68}, "sites": [["Sr", "8f", 0.1487, 0.1281, 0.1443], ["Rh", "8f", 0.1298, 0.3648, 0.5095], ["Al", "4e", 0, 0.5751, 0.25]], "relaxed_in": "r²SCAN", "starting_structure": "a calculated one, made by putting other elements into a structure from the Materials Project or the Crystallography Open Database and relaxing it with the learned potential PET-OMat"}, "ground_state": {"method": "r²SCAN", "program": "our DFT code", "energy_above_hull_meV_per_atom": 51, "magnetic_order": "none"}, "notes_on_the_results": {"notes": ["Within 1.5 eV of the Fermi level the density of states, per eV and atom and averaged over about 0.1 eV, is highest (2.99) at the lower end of that range. Within 1.5 eV of the Fermi level it is lowest (0.21) at +0.95 eV."]}, "run_times": {"this_property": ["Our DFT code, r²SCAN single point with density of states, 2 runs (10 atoms, 245 k-points, 1,521-point k-mesh for the density of states): 37 to 43 s each on 16 vCPUs (AMD EPYC).", "Of these, the runs added for the analysis of the shells (methods run: r²SCAN) used 9.9 vCPU-minutes.", "Of these, the runs added for the analysis of the Fermi level (methods run: r²SCAN) used 11 vCPU-minutes.", "A calculation may also rest on runs that weren't added for it."]}}